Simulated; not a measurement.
{"formula": "BiScTe3", "space_group": "R3m", "property": "point defect", "of": {"defect": "Zr on Sc's site"}, "method": {"name": "r²SCAN+rVV10 supercell at one k-point, searched from several starting structures in PBEsol, corrected for its size, and set against HSE06's band edges", "program": "VASP 6.6.1, with our DFT code for the band edges and the permittivity, and pydefect 0.10.1 for the correction", "known_error": "Twenty donors' levels were 0.15 eV from measured ones on average, but the seven deeper than 0.1 eV were 0.4 off and the worst 1.4; formation energies were 0.5 eV off for Schottky and Frenkel pairs, nearly all in halides, and a like calculation of neutral oxygen vacancies was 0.8 eV off."}, "notes": ["Charges from +1 to −3 were calculated, in a supercell of 50 atoms whose images lie 11.2 Å apart. There, at one mean-value k-point, away from Γ, VASP relaxed 19 defect structures with PBEsol, and then, with r²SCAN+rVV10, the best at each charge that the defect held. A relaxation stops, often at its first step in the second functional, once it is predicted to gain under 4 meV more in the first or 8 meV in the second, and that gain is counted. One that runs out of steps may have up to 50 meV left. The size correction (after Kumagai and Oba) uses a static permittivity of 17 to 43 by axis.", "The remaining notes are on the crystal's structure and ground state.", "Without spin–orbit coupling, the gap in r²SCAN+rVV10 of a compound of Pb, Bi or Po can be far wider than the real one, as it is in PbTe and Bi₂Te₃.", "With spin–orbit coupling a gap in r²SCAN+rVV10 is usually too narrow, so it needn't be nearer the real one than the gap without."], "caution": "Some of these results are doubtful; see the notes after them.", "structure": {"cell": {"a": 4.248, "c": 30.965}, "sites": [["Bi", "3a", 0, 0, 0], ["Sc", "3a", 0, 0, 0.2038], ["Te", "3a", 0, 0, 0.3895], ["Te", "3a", 0, 0, 0.5946], ["Te", "3a", 0, 0, 0.8221]], "relaxed_in": "r²SCAN+rVV10", "starting_structure": "a calculated one, made by putting other elements into a structure from the Materials Project or the Crystallography Open Database and relaxing it with the learned potential PET-OMat"}, "values": {"host_band_gap_eV": 1.29, "stable_charges": [1, 0], "transition_levels": [{"charges": "+1/0", "above_valence_band_eV": 0.85, "below_conduction_band_eV": 0.43}], "formation_energy_with_fermi_level_at_valence_band_top_eV": {"+1": -0.13, "0": 0.73, "-3": 4.89}, "formation_energy_with_fermi_level_in_mid_gap_eV": 0.52, "growth_for_these_energies": {"favours_the_defect": "most", "chemical_potentials_from_elements_at_0_K_eV": {"Zr": -2.33, "Sc": -2.97}, "in_equilibrium_with": ["the phases into which the crystal would decompose, in its place", "solid Bi₂Te₃ from the Materials Project", "solid Sc₂Te₃ from the Materials Project", "solid Bi₄Te₃ from the Materials Project", "solid ZrTe₂ from the Materials Project"]}, "unpaired_electrons": {"+1": 0, "0": 1}, "capture_of_a_carrier": {"charge_before": 0, "captures": "hole", "zero_phonon_line_eV": 0.86, "relaxation_energy_eV": 0.11, "mean_phonon_energy_meV": null, "huang_rhys_factor": null, "classical_barrier_to_nonradiative_capture_eV": null, "emission_peak_if_radiative_eV": 0.75, "emission_width_at_300_K_eV": 0.17}}, "ground_state": {"method": "r²SCAN+rVV10", "program": "our DFT code", "energy_above_hull_meV_per_atom": 23, "magnetic_order": "none"}, "notes_on_the_results": {"notes": ["Aligned by the mean electrostatic potential, HSE06's valence-band top lies 0.11 eV below r²SCAN+rVV10's, and its conduction-band bottom 0.17 eV above r²SCAN+rVV10's, whose gap is 1.01 eV with the supercell's settings. Spin–orbit coupling is left out, and may narrow that gap by up to about 1 eV. Unless it is said below, a deep level stays put while those edges move, so its depth changes by that edge's shift.", "No negative state was found to be stable in the gap (though the crossing (0/−1) lies only 0.11 eV inside the conduction band).", "At a charge of +1, it has 6 Te at 2.84 to 3.04 Å, where Sc had 6 Te at 2.87 to 3.03 Å. At a charge of 0, with one unpaired electron and 50% of the atoms' spin on one Zr, it has 6 Te at 2.86 to 3.05 Å, where Sc had 6 Te at 2.87 to 3.03 Å.", "These energies put the crystal 23 meV per atom above its competing phases of other formulas, which is within the functional's error, so it is taken as level with them, which narrows the chemical potentials' range or fixes them.", "At a charge of 0 the defect can capture a hole from the valence-band top, which frees 0.86 eV. The atoms then move, by 1.8 amu^½ Å in mass-weighted distance, and give 0.11 eV to phonons, so the emission peaks at 0.75 eV. Of that relaxation, 0.05 eV is the correction for the cell's size, mostly for the ions' polarisation beyond it. The motion and its forces are only those within the cell. They relax too little within the cell for the phonons' energy to be told from noise, but by a classical estimate the band is 0.17 eV wide at half its height at 300 K. As it came, that energy is 19 meV, for a Huang–Rhys factor of 5.6, which is only for information. The two states' parabolas cross 1.3 eV up, which is the classical barrier to capture without light. Any error in HSE06's gap passes into these energies. With so little relaxation the barrier can't be told from noise either. In our tests in GaN, this method's emission peaks were 0.15 to 0.9 eV too low.", "Where Zr has a partly filled d or f shell, its levels are less sure, since r²SCAN misplaces such a shell. At a charge of −1 the extra electrons spread widely from each of the search's usual starting structures that settled in PBEsol, whose conduction band lies too low. So four distorted starting structures were relaxed again at a k-point where that band lies 0.19 eV higher. None gave a settled structure with those electrons localised in the gap. A DX centre isn't ruled out.", "These numbers aren't settled, and are only for information. With the Fermi level at the valence-band top, the formation energy came out at 2.12 eV at a charge of −1.", "With the Fermi level less than 0.13 eV above the valence-band top its energy is below zero, so it would form until it had pushed the Fermi level back.", "At a charge of −3, where it isn't stable, the last carriers may be the band's own, which only so small a cell holds near the defect. Only the nearest neighbours are listed, so longer bonds may be left out."]}, "run_times": {"this_property": ["Our DFT code, r²SCAN single point, 2 runs (5 atoms): 5 s (64 k-points) and 17 s (338 k-points) on 4 vCPUs (Intel Xeon).", "Our DFT code, r²SCAN single point with band energies, 5 runs (5 atoms): from 4 s (121 k-points, bands at 4 k-points) to 8 s (64 k-points, bands at 49 k-points) on 4 vCPUs, summing to 30 s.", "Our DFT code, HSE06 single point with band energies (5 atoms, 100 k-points, bands at 3 k-points): 93 s on 16 vCPUs (AMD EPYC).", "Our DFT code, r²SCAN DFPT Γ-point phonons, permittivity and Born charges with their ground state (5 atoms, 169 k-points, further k-points of its own for the field's response): 38 s on 16 vCPUs (AMD EPYC).", "pydefect, finite-size charge corrections, 24 runs: 2 to 3 s each on 4 vCPUs (AMD EPYC), summing to 60 s.", "Its runs, timed or not, include those on the perfect crystal, and any on an element, but not those behind its hull of competing phases."]}}